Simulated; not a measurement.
{"material": "amorphous Ti₀.₆La₀.₄O₁.₁N₀.₄₇ on GaN", "family": "amorphous insulators on GaN and silicon carbide", "design": {"channel": "GaN", "host": "Ti", "guest": "La", "share": 0.4, "nitrogen": 0.3}, "what": "band alignment of amorphous Ti₀.₆La₀.₄O₁.₁N₀.₄₇ on GaN(0001)", "method": "The line-up is the mean of 10 stacks in r²SCAN, and the insulator's edges are the median of 6 vibrating cells in dielectric-dependent PBE0. All were quenched with the learned potential PET-MAD. The channel's edges are HSE06's, with spin–orbit coupling. The code is our DFT code, but for the channel's lattice and spin–orbit shift and the permittivity, which are VASP's. The interfaces are abrupt, with no interlayer. A stack has a gap if r²SCAN gives it over 0.3 eV at its one k-point. The others are averaged in, and the barriers are unsound if they are the majority. The optical permittivity is from r²SCAN in VASP.", "check_against_measurements": {"summary": "Barriers for holes were compared with 18 photoemission values from three groups, mostly of simple oxides on GaN. A change of insulator within one group's values was 0.63 eV off, against 1.03 eV for predicting no change, but among the metal oxides alone it was hardly better than predicting no change. Barriers for electrons failed the same check (1.6 eV off, no better than no change), and oxynitrides, the interface's own dipole and the other properties are unchecked.", "properties": {"barrier for holes": {"bar": "missed, with an error in a change of 0.63 eV, where 0.5 was allowed and predicting no change gives 1.03", "least_change_taken_as_resolved": "0.65 eV"}}, "failed": {"barrier for electrons": "an error in a change of 1.63 eV, against a bar of 0.50 and 1.60 for predicting no change"}}, "known_limit": "Against 12 measured cases on GaN and SiC, ten of this method's conduction edges were within about 0.8 eV, as often high as low. MgO's was about 3 eV too low, and that of an oxide of Al and Ti 1.5 eV too high. So a change in the barrier for electrons between insulators was no better than predicting none.", "caveats": ["By our own rule, a cell is partly crystallised if its cations' strongest Bragg peak is over half a perfect crystal's. Glassy ones have 0.15 to 0.4 of it, and some lie between.", "The hybrid's gaps of these glasses can miss those of real films by about 2 eV either way. Silica's is 9.9 eV against a measured 8.9 (Afanas'ev and Stesmans, 2000), and MgO's barriers on GaN are 2.3 eV for holes and 0.1 for electrons, against a measured 1.2 and 2.8 (Supardan and colleagues, 2019)."], "against_photoemission": "This very pair wasn't compared. In the check's TiO₂ on GaN, the insulator's conduction edge over the channel's valence edge is 0.53 eV above one group's measured value, and the barrier for holes is 0.34 eV above one group's measured value. Nitrogen moves the valence edge, and this design may miss by another amount.", "percent_of_stacks_with_a_gap": 100.0, "channel_gap_ev": 3.154, "values": {"electron_barrier_ev": 0.689, "hole_barrier_ev": -0.118, "insulator_gap_ev": 3.725, "density_g_cm3": 4.858, "optical_permittivity": 5.337}, "standard_errors_of_sampling": {"electron_barrier_ev": 0.143, "hole_barrier_ev": 0.122, "insulator_gap_ev": 0.137, "density_g_cm3": 0.034, "optical_permittivity": 0.112}, "partly_crystallised_but_counted_with_the_rest": {"stacks": "0 of 10", "cells_of_the_glass": "0 of 6"}, "definitions": "The barrier for holes is the channel's valence edge less the insulator's, and that for electrons is the insulator's conduction edge less the channel's. By our own rule, the glass's valence edge passes over one filled level for every 20 anions, which in oxides usually puts it 0.2 to 0.7 eV under the highest, and with nitrogen can put it further. Its conduction edge passes over up to as many empty levels that are spread over fewer than ten atoms.", "run_times": ["r²SCAN and HSE06 on the channel's crystal in our DFT code (4 atoms): 11 s on 16 vCPUs (Intel Xeon).", "melt, quench and vibrations of the glass with PET-MAD, 6 runs (103 atoms): 1,806 to 2,824 s each on 4 vCPUs (AMD EPYC).", "r²SCAN relaxation of the glass in our DFT code, 6 runs (103 atoms): 212 to 596 s each on 16 vCPUs (AMD EPYC, Intel Xeon).", "levels of the glass in our DFT code, once with HSE06 and twice with dielectric-dependent PBE0, 6 runs (103 atoms): 296 to 743 s each on 16 vCPUs (AMD EPYC, Intel Xeon).", "melt and quench of the insulator on the channel with PET-MAD, 10 runs (286 atoms): 671 to 1,709 s each on 16 vCPUs (AMD EPYC, Intel Xeon).", "r²SCAN relaxation of the stack in our DFT code, 10 runs (376 atoms): 395 to 1,137 s each on 16 vCPUs (AMD EPYC, Intel Xeon)."]}